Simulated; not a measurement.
{"molecule": "RuO2F2", "what": "The cross section and rate for the ionisation of difluorodioxoruthenium by electrons, with its polarisability, in the gas", "formula": "F2O2Ru", "about": "Each species is calculated as one molecule in vacuum, in its lowest form found. Molecules are chosen to fill series, and some have never been made.", "series": ["The ions of MO2F2, in the gas", "The ions of RuO2X2, in the gas", "The ions of RuOₙF2, in the gas", "The ions of RuO2Fₙ, in the gas"], "method": {"structure": "The lowest form found of the neutral, a singlet, from starts that the learned potential OrbMol-v2 proposed. It was relaxed in ωB97X-D3(BJ), in PySCF.", "cross_section": "The binary-encounter-Bethe (BEB) model of Kim and Rudd (Phys. Rev. A 50, 3954), a formula with no fitted constant, on the binding and kinetic energies of Hartree–Fock orbitals from PySCF 2.15.1. Those are in def2-TZVP. The level with the largest share (93%) of the orbital that ωB97X-D3(BJ)'s ion lacks is moved to ωB97M-V's vertical ionisation energy, as is any that lies above that, and the others keep Hartree–Fock's energies, which are often too deep. The rates depend strongly on those levels, so they're rougher than the peak. It's the total over all the ions that a collision gives, but leaves out excitation followed by autoionisation. Orbitals of like energies are listed together. Atoms beyond Ne have that basis uncontracted, and SBKJC core potentials, after Huo and Kim (Chem. Phys. Lett. 319, 576). Ionisation from those cores is left out.", "on_G₀W₀'s_levels": "The same sum, on ωB97X-D3(BJ)'s orbitals in that basis, with their binding energies from PySCF's G₀W₀ (density-fitted, by analytic continuation), and with no level moved. Each estimates a band of the photoelectron spectrum, without spin–orbit coupling, though beyond about 20 eV a real band often breaks up into satellites. Levels that DFT puts deeper than 40 eV only keep DFT's energies, and are marked so. A level's make-up is Löwdin's, in the free atoms' orbitals.", "dipole_and_polarisability": "ωB97M-V without its VV10 term, in PySCF, with all electrons in x2c-TZVPPall and diffuse functions. The polarisability is the electronic part alone, from the dipole in small static fields."}, "checks_against_measurements": ["On 1 measured peak cross section of a transition metal's compound, BEB on Hartree–Fock's levels is off by 0.30 Å² (2.0%), but that is too few to judge. BEB on G₀W₀'s levels is off by 9.7%.", "The rates, and the cross sections away from the peak, aren't checked.", "On 23 measured first photoelectron bands of transition metals' compounds (mostly closed shells), G₀W₀ is off by a mean of 0.25 eV (2.6%) and at most 0.7 eV, which passes the limit of 5% that was set beforehand. Their deeper levels aren't checked.", "On 16 measured polarisabilities (of hydrides, halides, three metallocenes and OsO4), ωB97M-V is off by a mean of 0.31 Å³ (3.6%), which passes the limit of 6% that was set beforehand, as do its trends. It had no case like this one, so this counts as unchecked."], "doubts": ["Some of these results are doubtful; see the notes after them."], "vertical_ionisation_energy_eV": {"ωB97M-V": 11.47, "PBE0-D3(BJ)": 11.18, "r²SCAN-D4": 10.66, "B2GP-PLYP-D3(BJ)": 11.98, "CCSD(T)": 11.06}, "Hartree–Fock_orbitals_[binding_eV,kinetic_eV,electrons]": [[14.2, 82.5, 2, "moved to the ionisation energy"], [15.2, 62.2, 2], [16.1, 68.2, 2], [16.7, 80.6, 2], [17.3, 79.6, 4], [17.5, 86.7, 2], [17.7, 76.5, 2], [19.4, 76.3, 2], [19.8, 62.1, 2], [20.6, 69.0, 4], [21.3, 66.6, 2], [36.8, 85.6, 2], [37.7, 82.5, 2], [42.5, 106.4, 4], [68.1, 60.5, 6], [95.7, 37.7, 2], [563.7, 794.7, 4], [715.6, 1013.5, 4]], "BEB_cross_section_Å²": {"12 eV": 0.0255, "15 eV": 0.182, "20 eV": 0.965, "30 eV": 3.38, "50 eV": 6.06, "70 eV": 7.2, "100 eV": 7.78, "200 eV": 7.21, "500 eV": 4.79, "1000 eV": 3.06}, "its_peak": {"eV": 115, "Å²": 7.83}, "BEB_rate_coefficient_for_Maxwellian_electrons_m³_per_s": {"kT = 2 eV": {"value": 3.3e-17, "with_the_methods'_highest_and_lowest_ionisation_energies": [2.6e-17, 4.8e-17]}, "kT = 3 eV": {"value": 4.1e-16, "with_the_methods'_highest_and_lowest_ionisation_energies": [3.6e-16, 5.1e-16]}, "kT = 5 eV": {"value": 4.1e-15, "with_the_methods'_highest_and_lowest_ionisation_energies": [3.9e-15, 4.6e-15]}, "kT = 10 eV": {"value": 3.2e-14, "with_the_methods'_highest_and_lowest_ionisation_energies": [3.1e-14, 3.4e-14]}}, "on_G₀W₀'s_levels": {"G₀W₀_levels_[binding_eV,kinetic_eV,electrons,make-up]": [[11.3, 85.5, 2, "45% Ru 4d, 28% O 2p"], [13.8, 69.8, 2, "94% O 2p"], [14.1, 78.2, 2, "51% F 2p, 48% O 2p"], [14.5, 85.0, 2, "83% F 2p"], [14.7, 73.5, 2, "59% O 2p, 36% F 2p"], [14.9, 79.9, 4, "74% F 2p, 24% O 2p"], [15.5, 80.2, 2, "77% F 2p"], [17.1, 69.4, 2, "47% Ru 4d, 39% F 2p"], [17.3, 76.8, 2, "53% F 2p, 34% Ru 4d"], [17.5, 61.5, 2, "51% Ru 4d, 37% O 2p"], [18.0, 67.8, 4, "40% O 2p, 39% Ru 4d"], [30.6, 86.9, 2, "86% O 2s"], [31.2, 83.7, 2, "80% O 2s"], [36.1, 107.7, 4, "93% F 2s"], [59.0, 60.8, 4, "98% Ru 4p", "DFT's"], [60.4, 59.7, 2, "95% Ru 4p", "DFT's"], [83.0, 37.7, 2, "96% Ru 4s", "DFT's"], [526.4, 793.9, 4, "100% O 1s", "DFT's"], [674.0, 1012.9, 4, "100% F 1s", "DFT's"]], "BEB_cross_section_Å²": {"12 eV": 0.0361, "15 eV": 0.303, "20 eV": 1.88, "30 eV": 4.81, "50 eV": 7.86, "70 eV": 9.08, "100 eV": 9.61, "200 eV": 8.68, "500 eV": 5.67, "1000 eV": 3.59}, "its_peak": {"eV": 107, "Å²": 9.62}, "BEB_rate_coefficient_for_Maxwellian_electrons_m³_per_s": {"kT = 2 eV": 5.6e-17, "kT = 3 eV": 7.1e-16, "kT = 5 eV": 6.7e-15, "kT = 10 eV": 4.6e-14}, "agreement": "Its first level, at 11.27 eV, is 2% below ωB97M-V's vertical ionisation energy without its spin–orbit shift. Its peak is 23% above that on Hartree–Fock's levels, and its rate at kT = 3 eV is 74% above theirs."}, "in_ωB97M-V": {"dipole_moment_D": 1.95, "mean_polarisability_Å³": 6.45}, "atoms_in_ωB97X-D3(BJ)_Å": "Ru 0.000 0.000 0.000; O 0.030 1.232 -1.074; O -0.793 0.005 1.430; F 1.711 -0.642 0.246; F -0.342 -1.581 -0.886", "notes_on_the_results": {"doubts": ["ωB97M-V is 0.41 eV from CCSD(T) for the vertical ionisation energy, so the main value is unsure.", "In the reference determinant of B2GP-PLYP-D3(BJ), RuO2F2⁺ at the neutral's structure is a mixture of spins (⟨S²⟩ is 1.31, against 0.75 for a pure doublet), which makes B2GP-PLYP-D3(BJ) less sure."]}, "run_times": ["ωB97X-D3(BJ) relaxations of a neutral species, with its vibrations, and its single points in four functionals and with spin–orbit coupling, and its ions at that structure, its Hartree–Fock orbitals and its dipole in small fields, in PySCF (5 atoms): 954 s on 4 vCPUs (AMD EPYC).", "a repeat of a neutral's Hartree–Fock orbitals, in PySCF (5 atoms): 10 s on 16 vCPUs (AMD EPYC).", "ωB97X-D3(BJ) single points of a neutral and its cation, with the neutral's Hartree–Fock orbitals and G0W0 levels, in PySCF (5 atoms): 47 s on 4 vCPUs (Intel Xeon)."]}